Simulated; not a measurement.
{"formula": "LiFe(SeO3)2", "space_group": "I-42d", "property": "effective masses", "method": {"name": "r²SCAN+U without spin–orbit coupling or phonons, as the bare bands' conductivity masses, averaged over each edge's carriers at 300 K", "program": "The DFT code and BoltzTraP2 26.3.1"}, "notes": ["A carrier's mass is the harmonic mean over directions.", "The distance to the next band is the least at one k-point, among the states within 0.1 eV of the edge.", "The moments are held in their order, which a real crystal may have lost at 300 K. Another order, even of nearly the same energy, can halve or double a heavy mass.", "Values are capped at 50 mₑ. A heavier mass is only rough, and the interpolation's noise can make it far too light.", "These masses can depend strongly on the U, and with the same U two codes differed by a quarter in one of our tests. Real carriers in such a crystal may hop as small polarons, which are left out.", "Coordinates of k are in the reciprocal axes of the conventional cell.", "The remaining notes are on the crystal's structure and ground state.", "In our tests on oxides, the gap in r²SCAN with a U missed measured ones by 0.5 eV on average, and was about as often too wide as too narrow.", "r²SCAN+U can choose the wrong magnetic order, or give one to a crystal that really has none."], "caution": "Some of these results are doubtful; see the notes after them.", "values": {"electron_mass_mₑ": 32, "electron_masses_by_direction_mₑ": {"in the ab plane": "over 50", "along c": 12}, "electron_density_of_states_mass_mₑ": 18, "effective_density_of_conduction_states_at_300_K_per_cm3": 1.8e+21, "conduction_bottom_at": "zone-boundary point k = (1, 0, 0)", "distance_to_the_next_conduction_band_of_its_spin_eV": 0.0, "hole_mass_mₑ": 16, "hole_masses_by_direction_mₑ": {"in the ab plane": 16, "along c": 15}, "hole_density_of_states_mass_mₑ": 14, "effective_density_of_valence_states_at_300_K_per_cm3": 1.3e+21, "valence_top_at": "near k = (0.59, 0, 0)", "distance_to_the_next_valence_band_of_its_spin_eV": 0.0}, "structure": {"cell": {"a": 10.696, "c": 9.999}, "sites": [["Li", "8d", 0.0648, 0.25, 0.125], ["Fe", "8d", 0.7886, 0.25, 0.125], ["Se", "16e", 0.0541, 0.7253, 0.8403], ["O", "16e", 0.0701, 0.7094, 0.2543], ["O", "16e", 0.0814, 0.2084, 0.7901], ["O", "16e", 0.1592, 0.6828, 0.4949]], "relaxed_in": "r²SCAN+U (U = 2.5 eV on Fe)", "starting_structure": "a calculated one from the Materials Project"}, "ground_state": {"method": "r²SCAN+U", "program": "dft", "energy_above_hull_meV_per_atom": 0, "magnetic_order": "antiferromagnetic"}, "notes_on_the_results": {"notes": ["Electrons, whose edge lies at the zone-boundary point k = (1, 0, 0): 140 mₑ in the ab plane and 12.5 along c, with a harmonic mean of 31.6. Their density-of-states mass, with all bands and valleys, is 17.6 mₑ. At the edge's own wavevector, the next band of its spin lies 0.06 eV higher. Among the states within 0.1 eV of the edge, that vertical distance falls to zero.", "The valence band comes within 0.02 eV of its top at a point near k = (0.58, 0, 0) too.", "HSE06 puts the valence top at zone-boundary point k = (0.5, 0, 0.5), so the holes' masses may differ from these."], "on_the_method": {"known_error": "We have no test on magnets or on bands as narrow as its electrons' and holes', whose masses depend strongly on the functional and the U, and whose real carriers often hop as small polarons."}}, "run_times": {"this_property": ["r²SCAN+U single point with band energies, 5 runs (40 atoms, 4×4×4 k-mesh, spin-polarised): from 40 s (bands at 1 k-point) to 8.1 min (bands at 320 k-points) on 16 vCPUs (AMD EPYC), summing to 20 min.", "BoltzTraP2, band interpolation and Boltzmann transport (40 atoms, 34 bands, 136 irreducible k-points): 7 s on 4 vCPUs (AMD EPYC).", "Together these used 5.3 vCPU-hours."]}}